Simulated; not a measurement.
{"formula": "Cu5Zn2Ge", "space_group": "I4/mmm", "property": "optical response and colour of a metal", "method": {"name": "r²SCAN", "program": "dft", "known_error": "In our tests on 21 metals, its reflectance near 633 nm missed the measured one by 4 percentage points in the median, but by 19 to 28 in copper, TiN and AuAl₂, and in an earlier test by 38 in VN."}, "notes": ["The spectrum is that of independent particles, without local fields or spin–orbit coupling. The free electrons' damping isn't calculated, but taken as 0.1 eV. The transitions between bands are smeared by 0.1 eV, and their lifetimes, which would smooth peaks and dips, are left out.", "A reflectance is a flat surface's at normal incidence, and the colour is that of its mirror reflection in daylight. They and ε are means over polarisations. The film is free-standing and has that mean ε, and the sunlight is AM1.5G. The sphere is far smaller than the wavelength, and a value for a range is a mean over photon energy.", "r²SCAN puts the filled d bands of Cu too high, so any transitions from them begin too low, in a true metal by some tenths of an eV.", "The lowest plasmon is taken as the first energy at which ε₁ rises through zero with an ε₂ under 2, or under 5 if that zero is sharp. The strongest peak of energy loss can lie far higher. Over 8 eV ε₁ often grazes zero, so the plasmon can be many eV wide, and another zero could have counted. Its energy hasn't been tested against measurement."], "structure": {"cell": {"a": 3.783, "c": 13.867}, "sites": [["Cu", "2a", 0, 0, 0], ["Cu", "8g", 0, 0.5, 0.1242], ["Zn", "4e", 0, 0, 0.2469], ["Ge", "2b", 0, 0, 0.5]], "relaxed_in": "r²SCAN", "starting_structure": "a calculated one from the Alexandria database"}, "values": {"unscreened_plasma_energy_of_free_electrons_eV": 8.02, "least_unscreened_plasma_energy_over_polarisations_eV": 7.92, "polarisation_of_plasmon_and_onset": "none, as they are those of the mean ε", "lowest_plasmon_eV": 15.32, "interband_onset_eV": null, "reflectance_percent": {"450 nm": 52, "550 nm": 70, "633 nm": 72, "650 nm": 72}, "permittivity_at_633_nm": {"ε1": -14, "ε2": 14}, "interband_ε2": {"0.5 eV": 56, "0.75 eV": 29, "1 eV": 22, "1.25 eV": 19, "1.5 eV": 13, "2 eV": 12, "3 eV": 9.7, "5 eV": 6.6}, "plasmonic_quality_−ε1/ε2_at_633_nm": 1.1, "colour_CIELAB": {"L*": 87, "a*": -2, "b*": 14, "C*": 14}, "sunlight_absorbed_by_an_opaque_piece_percent": 24, "daylight_through_a_10_nm_film_percent": 32, "width_of_hyperbolic_range_eV": 0.0, "absorption_of_a_small_sphere_in_water_um2_per_um3": {"400 to 700 nm": 22, "700 to 1350 nm": 2.5}, "mean_interband_ε2_from_800_to_2500_nm": 25}, "ground_state": {"method": "r²SCAN", "program": "dft", "energy_above_hull_meV_per_atom": 38, "magnetic_order": "none"}, "notes_on_the_results": {"notes": ["The free electrons' plasma energy is 8.02 eV (8.1 across c and 7.9 along c). With the transitions between bands, the lowest plasmon lies at 15.32 eV, where the mean ε₁ rises through zero and ε₂, with the free electrons' part, is 1.0.", "Up to 8 eV, the mean ε₂ of the transitions between bands has a local peak of 11 at 3.5 eV. It is already over 1 at 0.3 eV, the lowest energy that is looked at, so no onset is given. A clear window, in which it stays under 1 just above the plasmon, is looked for only where the plasmon lies under 5 eV.", "At 633 nm, depending on the polarisation, it reflects 70% across c and 78% along c, a contrast of 8 points.", "The absorption of a small sphere of it in water has no strong, clear peak between 0.5 and 5 eV, but rises to 78 μm² per μm³ by 5 eV. The sphere's plasmon needs ε₁ near −3.5 and a small ε₂."]}, "run_times": {"this_property": ["r²SCAN single point with independent-particle optics (8 atoms, 576 k-points, 101 bands, k·p interpolation between the k-points): 76 s on 4 vCPUs (AMD EPYC)."]}}